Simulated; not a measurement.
{"formula": "CsMgCl3", "space_group": "P6_3/mmc", "property": "electronic permittivity and Born charges", "method": {"name": "HSE06 perturbation theory, with the ions held, on the structure from r²SCAN+rVV10", "program": "dft", "known_error": "In our tests of HSE06 on 19 crystals without moments, the electronic permittivity was typically 2% from the measured one, and at worst 35% too low."}, "notes": ["The indices and the reflectance, at normal incidence, hold well below the gap and above the vibrations, and the polarisability is by Clausius and Mossotti's relation. A single permittivity is a mean over directions, and the single index and the reflectance follow from the mean electronic permittivity. The principal indices are listed lowest first, and the birefringence is their spread.", "Tensors have x along a and y in the plane of a and b, and a Born tensor is that of the atom at its site's listed position, with a row for each direction of the field.", "The structure's stability wasn't tested in HSE06.", "The remaining notes are on the crystal's structure and ground state.", "The gap of a halide in r²SCAN+rVV10 is typically 25 to 35% too narrow, by our tests."], "structure": {"cell": {"a": 7.188, "c": 6.124}, "sites": [["Cs", "2c", "1/3", "2/3", 0.25], ["Mg", "2a", 0, 0, 0], ["Cl", "6h", 0.842, 0.684, 0.25]], "relaxed_in": "r²SCAN+rVV10", "starting_structure": "a calculated one from the Materials Project"}, "values": {"electronic_permittivity": 2.67, "refractive_index": 1.63, "principal_refractive_indices": [1.63, 1.63, 1.639], "birefringence": 0.009, "reflectance_below_the_gap": 0.058, "electronic_polarisability_Å3_per_formula_unit": 11.7, "electronic_permittivity_tensor": [[2.66, 0, 0], [0, 2.66, 0], [0, 0, 2.69]], "born_charges_e": [{"site": "Cs", "mean": 1.36, "tensor": [[1.42, 0, 0], [0, 1.42, 0], [0, 0, 1.26]]}, {"site": "Mg", "mean": 2.0, "tensor": [[1.82, 0, 0], [0, 1.82, 0], [0, 0, 2.34]]}, {"site": "Cl", "mean": -1.12, "tensor": [[-0.9, 0, 0], [0, -1.26, 0], [0, 0, -1.2]]}]}, "ground_state": {"method": "r²SCAN+rVV10", "program": "dft", "energy_above_hull_meV_per_atom": 0, "magnetic_order": "none"}, "run_times": {"this_property": ["HSE06 single point (10 atoms, 12 k-points): 8 s on 16 vCPUs (AMD EPYC).", "HSE06 DFPT permittivity and Born charges with their ground state (10 atoms, 12 k-points, further k-points of its own for the field's response): 22 s on 16 vCPUs (AMD EPYC).", "Together these used 8.0 vCPU-minutes."]}}